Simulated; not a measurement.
{"material": "amorphous As₂₉Sb₂₂Se₃₀Te₁₉", "nominal_atomic_percent": {"As": 29.0, "Sb": 22.0, "Se": 30.0, "Te": 19.0}, "how_its_cells_were_made": "A learned potential (a NEP) cooled 6 melts of about 100 atoms (starting temperature 1200 K) at 0.7 to 2.1 K/ps, under 0.3 GPa, and another, PET-MAD, annealed them. VASP, in r²SCAN+rVV10 without spin, then relaxed each glass's atoms and volume at 0 K. The melts were cooled under a load, which was chosen to bring six trial glasses near their measured densities. So fast a quench leaves more disorder than a real glass has, and the composition may really crystallise or unmix.", "cells": 6, "density": {"method": "The volume that VASP's r²SCAN+rVV10 gave after the learned potential's quench.", "known_error": "It was about 4% under the measured density in 32 chalcogenide glasses and films.", "g_per_cm3": 5.21}, "thermal_conductivity": {"method": "Calculated by the harmonic theory of Allen and Feldman, in r²SCAN+rVV10 without spin, by our plane-wave PAW DFT code. That relaxed each cell's atoms again at its volume, to 0.003 eV/Å, and found its force constants by perturbation theory, at 300 eV and Γ. They were interpolated to 4×4×4 wavevectors, with the long-ranged forces of the Born charges. Those forces are left out in cell 3, where the filled and empty levels at that k-point, which may be a defect's, lie within 0.5 eV, and the levels there are smeared by 0.05 eV. A mode's diffusivity sums its couplings to the others by the heat flux, and we gave that sum's delta function a Gaussian's standard deviation of 0.33 to 0.35 meV, which is four spacings of the lower half of the modes. The modes have Bose–Einstein statistics, and the structure is frozen at every temperature. Anharmonicity, the long free paths of sound waves, any electrons' heat and a film's interfaces are left out.", "known_error": "It usually reads low, and it failed its check on changes. For about 35 chalcogenide glasses and films at room temperature, it gave a median of about 0.75 of the measured value, and 0.6 to 1.15 for eight in ten. Most bulk selenides read about 0.7, as did Ge₂Sb₂Te₅, the best-measured film, while one laboratory's films and two Te-rich glasses mostly read high. It followed the changes among bulk Ge–Ga–Se glasses, but among like tellurides it did worse than assuming none. Other temperatures are unchecked, and many such glasses soften or crystallise below 600 K.", "numerical_tests": "In tests on about ten chalcogenide cells, another k-point moved the value at 300 K by up to 4%, and the recommended 500 eV by about 1% at most. Leaving out the Born charges' forces lowered it by 2 to 6%. VASP's force constants, with our own sum, gave 7% more in one cell. Twice the atoms moved GeSe₂'s by −1 ± 3%.", "cautions": ["Some of these results are doubtful; see the notes after them."], "at_300_k_w_per_m_k": 0.146, "its_standard_error_over_the_cells": 0.004, "by_cell_at_300_k_w_per_m_k": {"1": 0.142, "2": 0.139, "3": 0.159, "4": 0.135, "5": 0.154, "6": 0.144}, "thermal_diffusivity_at_300_k_mm2_per_s": 0.112, "by_temperature_w_per_m_k": {"100 K": 0.135, "150 K": 0.141, "200 K": 0.144, "250 K": 0.145, "300 K": 0.146, "400 K": 0.147, "500 K": 0.147, "600 K": 0.147}, "notes_on_the_results": {"cautions": ["In cells 2, 4 and 6, some interpolated modes away from Γ are imaginary, and are left out."]}}, "minimum_thermal_conductivity": {"method": "Cahill and Pohl's formula, for comparison, with the speeds of sound from Voigt's averages of VASP's r²SCAN+rVV10 elastic constants. For those a learned potential proposed how the ions follow a strain.", "known_error": "It reads high. For about 35 chalcogenides, the value at 300 K was a median 1.3 times the measured one, and 1.1 to 2.1 for eight in ten. Such cells' Young's moduli average about 14% under the measured ones, so the speeds are probably a little low.", "longitudinal_and_transverse_speeds_km_per_s": [2.25, 1.2], "at_300_k_w_per_m_k": 0.26, "at_high_temperature_w_per_m_k": 0.26}, "thermodynamics": {"method": "Our harmonic sums over the same r²SCAN+rVV10 modes of our DFT code, at constant volume.", "known_error": "They weren't checked against measurements. They leave out anharmonicity, expansion, the glass transition and the configurational entropy.", "heat_capacity_j_per_g_k": {"100 K": 0.196, "150 K": 0.226, "200 K": 0.239, "250 K": 0.245, "300 K": 0.249, "400 K": 0.253, "500 K": 0.255, "600 K": 0.256}, "vibrational_entropy_at_300_k_j_per_k_and_mole_of_atoms": 44.8, "zero_point_energy_mev_per_atom": 22.4}, "vibrations": {"method": "Our sums over the same harmonic r²SCAN+rVV10 modes and Allen–Feldman diffusivities of our DFT code, with the cells pooled. A participation ratio is 1 where all atoms share a mode's energy equally.", "known_error": "They weren't checked against measurements. In four cells of various glasses, VASP's wavenumbers agreed within about 5 cm⁻¹ (root mean square). So small a cell describes the lowest band poorly, and overstates a localised mode's participation ratio.", "columns": ["per cent of the modes", "their mean diffusivity in mm²/s", "per cent of the conductivity at 300 K", "their mean participation ratio at Γ", "per cent of the infrared intensity at Γ, by the Born charges of cells 1, 2, 4, 5 and 6"], "by_wavenumber_per_cm": {"0 to 20": [2.9, 0.453, 12.3, 0.4, 0.4], "20 to 40": [10.1, 0.273, 25.5, 0.47, 2.2], "40 to 60": [12.7, 0.196, 22.9, 0.45, 4.7], "60 to 80": [12.7, 0.141, 16.5, 0.43, 7.6], "80 to 100": [10.9, 0.098, 9.7, 0.39, 7.7], "100 to 120": [7.2, 0.056, 3.7, 0.26, 8.6], "120 to 140": [4.7, 0.032, 1.3, 0.13, 10.8], "140 to 160": [5.0, 0.034, 1.5, 0.12, 11.3], "160 to 180": [5.5, 0.034, 1.6, 0.13, 13.2], "180 to 200": [8.4, 0.032, 2.3, 0.16, 15.4], "200 to 220": [8.7, 0.025, 1.8, 0.15, 8.6], "220 to 240": [5.9, 0.011, 0.5, 0.08, 5.1], "240 to 260": [4.6, 0.009, 0.3, 0.07, 3.8], "260 to 280": [0.7, 0.002, 0.0, 0.05, 0.5]}}, "dielectric_response": {"method": "Perturbation theory in r²SCAN+rVV10 by our DFT code, on one shifted k-point, with the ions' part from the harmonic modes at Γ. One soft mode can dominate that part in a cell, so these are medians over cells 1, 2, 4, 5 and 6.", "known_error": "These weren't checked against measurements, and defect levels in a quenched cell's gap can inflate them. In 99 chalcogenide cells the electronic constant was a median 6% above that of a method in VASP, and the static one 9%. In cells 1, 2, 4, 5 and 6, the program warned that the k-points may be too few for this response.", "electronic_dielectric_constant": 13.5, "static_dielectric_constant": 24.6, "mean_born_charges_e": {"As": 0.63, "Sb": 2.96, "Se": -2.01, "Te": -1.36}}, "notes_on_the_results": {"remarks": ["1 of the 6 melts showed Bragg peaks at first, and ended amorphous only when cooled again, faster."]}, "run_times": ["r²SCAN+rVV10 relaxation, perturbation theory with a field and Allen–Feldman sums in our DFT code, 5 runs (99 to 101 atoms): 1,160 to 2,738 s each on 16 vCPUs (AMD EPYC).", "r²SCAN+rVV10 relaxation, perturbation theory and Allen–Feldman sums in our DFT code (99 atoms): 1,069 s on 16 vCPUs (AMD EPYC)."]}